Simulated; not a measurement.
{"formula": "Ce2BeSiC", "space_group": "P2_1/m", "property": "electric field gradients and quadrupole couplings", "method": {"name": "r²SCAN", "program": "dft", "known_error": "In our tests on 74 crystals, none a known magnet or with a U, 83 quadrupole couplings lay typically 10% from the measured ones, but small ones can be far off, and in four salts with nearly degenerate d orbitals Fe's Mössbauer splittings were mostly 1.6 to 3 times too large."}, "notes": ["The gradients are for atoms at rest. Vzz is the tensor's principal value of largest size. A coupling is the size of eQVzz/h, for the isotope's tabulated quadrupole moment Q (Stone, IAEA, INDC(NDS)-0833, 2021). A site's number counts its element's sites in the structure's order.", "Spin–orbit coupling is left out, which can move the gradients at and beside Ce. In our tests it moved some heavy elements' by next to nothing, and Bi's in Bi₂Se₃ by over half.", "The gradients are those of the magnetic state, whose order, uneven filling of the orbitals or slight distortion can give a site a gradient or an asymmetry that the structure's symmetry forbids. Where it makes a site's atoms differ, the largest is given. An NQR line leaves out the hyperfine field of that order, which would split it.", "The remaining notes are on the crystal's structure and ground state.", "r²SCAN leaves the 4f electron of trivalent Ce at the Fermi level, which can make an insulator a metal. A partly filled 4f shell has several states in r²SCAN, and a calculation can end in one that is up to 0.1 eV per atom above the lowest.", "r²SCAN can give a metal moments that are too large, or that the real one lacks, and can choose the wrong order."], "caution": "Some of these results are doubtful; see the notes after them.", "values": {"sites": {"Ce1": {"Vzz_1e21_V_per_m2": null}, "Ce2": {"Vzz_1e21_V_per_m2": null}, "Be": {"Vzz_1e21_V_per_m2": -0.63, "asymmetry": 0.9, "Vzz_axis": "towards a neighbouring C", "isotope": "9Be", "quadrupole_coupling_size_MHz": 0.81, "highest_NQR_line_MHz": 0.456}, "Si": {"Vzz_1e21_V_per_m2": -0.56, "asymmetry": 0.78}, "C": {"Vzz_1e21_V_per_m2": -0.91, "asymmetry": 0.55}}}, "structure": {"cell": {"a": 6.46, "b": 3.865, "c": 8.179, "beta": 107.89}, "sites": [["Ce", "2e", 0.2013, 0.25, 0.3908], ["Ce", "2e", 0.2199, 0.25, 0.9643], ["Be", "2e", 0.5491, 0.25, 0.7546], ["Si", "2e", 0.6524, 0.25, 0.2953], ["C", "2e", 0.8288, 0.25, 0.8321]], "relaxed_in": "r²SCAN", "starting_structure": "a calculated one from the Alexandria database"}, "ground_state": {"method": "r²SCAN", "program": "dft", "energy_above_hull_meV_per_atom": 0, "magnetic_order": "ferromagnetic"}, "notes_on_the_results": {"notes": ["In 10²¹ V/m², Vzz comes out as +10.9 (asymmetry 0.17) at Ce1 and −4.58 (asymmetry 0.83) at Ce2. That isn't given as a value, since the f shell may be partly filled, and this calculation can't be relied on for which of its orbitals are filled.", "At Si and C, a coarser mesh of k-points may change the gradient by up to a quarter, or by 0.04 × 10²¹ V/m² where it is small.", "Where the asymmetry is near 1, Vzz's sign and axis say little."]}, "run_times": {"this_property": ["r²SCAN single point with electric field gradients, 2 runs (10 atoms, spin-polarised): 4.8 min (968 k-points) and 5.8 min (2,112 k-points) on 16 vCPUs (Intel Xeon)."]}}